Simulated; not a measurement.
{"material": "amorphous Ge₂Sc₂O₇ on Si", "family": "amorphous insulators on silicon, germanium and other cubic channels", "design": {"channel": "Si", "host": "Sc", "guest": "Ge", "share": 0.5, "nitrogen": 0}, "what": "one periodic stack of amorphous Ge₂Sc₂O₇ and Si(001), with two interfaces", "formula": "Sc22Ge22O93Si88", "method": "A stack is periodic, with two abrupt interfaces on Si(001), and has no native oxide, interlayer, hydrogen or fixed charge. The insulator has just enough extra anions to take the electrons of the faces' cut bonds. The insulator was melted and quenched between the faces by the learned potential PET-MAD, with every mass set to 25 u, under restraints that keep the channel whole, its back bonds free of anions, the anions apart and the film unpolarised. Then r²SCAN relaxed it for up to about eight steps at one k-point, with the channel's inner planes held, and lined up the two sides by the potentials at their atoms. The insulator's edges are medians over 6 cells of the glass alone, which PET-MAD quenched and r²SCAN relaxed. They are from PBE0 with 1/ε∞ of exact exchange, in one snapshot of PET-MAD's zero-point and 300 K vibrations. The channel's edges are HSE06's at r²SCAN's lattice, with the valence edge raised as spin–orbit coupling raises r²SCAN's. The code is our DFT code, but for the channel's lattice and spin–orbit shift and the glass's ε∞, which are VASP's.", "check_against_measurements": {"summary": "This method failed its check, against internal photoemission from one group on 12 channels and photoemission from seven groups on silicon. Between channels, a change in the insulator's conduction edge over the channel's valence edge was 0.68 eV off (root mean square), where 0.5 was allowed and predicting no change gives 0.70. A change of insulator was 0.69 eV off for electrons, against 0.64, and 0.87 for holes, against 0.92. Without silica, both were about twice as far off as predicting no change. Against internal photoemission, the conduction edges of insulators other than silica lay 0.5 eV too low on silicon, on average, and 0.5 eV too high on germanium. Barriers for holes were 0.7 eV too high on average, and Al₂O₃'s and HfO₂'s on silicon 0.9 to 2.3 eV too high. Nine of the alloy channels weren't compared, SiGe among them. The channel's gap, which the barrier for electrons subtracts, is unchecked, as are the density, the permittivity and the bonds.", "properties": {}}, "caveats": ["The potential feels no long-range field, and it sets where the ions near the interface end up, and so the interface's dipole. Melting eight pairs again in r²SCAN moved their mean barriers by up to 0.7 eV, and the standard errors leave that out.", "A stack has a gap if r²SCAN gives it over 0.3 eV at its one k-point. The others are averaged in, and the mean is unsound if they are the majority.", "By our own rule, a cell is partly crystallised if its cations' strongest Bragg peak is over half a perfect crystal's. Glassy ones have 0.15 to 0.4 of it, and some lie between.", "The hybrid's gaps of these glasses can miss those of real films by about 2 eV either way. Silica's is 9.9 eV against a measured 8.9 (Afanas'ev and Stesmans, 2000)."], "against_photoemission": "This very pair wasn't compared. In the check's LaScO₃ on Si, the insulator's conduction edge over the channel's valence edge is 0.18 eV below one group's measured value, and the barrier for holes is within 0.1 eV of what follows from that group's gap of the insulator. In the check's Sc₂O₃ on Si, the insulator's conduction edge over the channel's valence edge is 0.33 eV below one group's measured value, and the barrier for holes is 0.51 eV above what follows from that group's gap of the insulator. This design may miss by another amount.", "this_stack": {"electron_barrier_ev": 2.112, "hole_barrier_ev": 2.762, "r2scan_gap_at_one_k_point_ev": 0.264}, "mean_of_all_stacks": {"electron_barrier_ev": 1.202, "hole_barrier_ev": 3.672, "percent_with_a_gap": 60.0}, "partly_crystallised": false, "strongest_bragg_peak_of_the_cations": 0.254, "mean_atom_of_the_channel_faces": {"bonds_to_insulator_anions": 2.062, "bonds_to_insulator_cations": 0.0, "bonds_along_the_face": 0.0, "share_with_under_four_bonds": 0.0}, "largest_force_left_ev_angstrom": 0.357, "quench_ps": 14.4, "structure_from_learned_potential": {"lattice_angstrom": [[10.88, 0.0, 0.0], [0.0, 10.88, 0.0], [0.0, 0.0, 32.374]], "sites_fractional": [["Si", 0.0363, 0.0211, 0.4237], ["Si", 0.2317, 0.2445, 0.4199], ["Si", 0.9965, 0.4743, 0.4204], ["Si", 0.2793, 0.7675, 0.4186], ["Si", 0.4874, 0.9774, 0.4228], ["Si", 0.7797, 0.273, 0.4221], ["Si", 0.5164, 0.5329, 0.4245], ["Si", 0.735, 0.7308, 0.417], ["Si", 0.1253, 0.3715, 0.3732], ["Si", 0.38, 0.1279, 0.3812], ["Si", 0.1328, 0.8778, 0.3783], ["Si", 0.3826, 0.6272, 0.3751], ["Si", 0.624, 0.3774, 0.3829], ["Si", 0.8822, 0.1227, 0.3806], ["Si", 0.6267, 0.8763, 0.3769], ["Si", 0.8854, 0.6226, 0.3792], ["Si", 0.9972, 0.2464, 0.3348], ["Si", 0.2556, 0.0045, 0.3367], ["Si", 0.0037, 0.753, 0.3373], ["Si", 0.2526, 0.502, 0.3355], ["Si", 0.5029, 0.2528, 0.3385], ["Si", 0.7539, 0.0031, 0.3373], ["Si", 0.504, 0.7532, 0.3343], ["Si", 0.7507, 0.5001, 0.338], ["Si", 0.125, 0.125, 0.294], ["Si", 0.375, 0.375, 0.294], ["Si", 0.125, 0.625, 0.294], ["Si", 0.375, 0.875, 0.294], ["Si", 0.625, 0.125, 0.294], ["Si", 0.875, 0.375, 0.294], ["Si", 0.625, 0.625, 0.294], ["Si", 0.875, 0.875, 0.294], ["Si", 0.0, 0.0, 0.252], ["Si", 0.25, 0.25, 0.252], ["Si", 0.0, 0.5, 0.252], ["Si", 0.25, 0.75, 0.252], ["Si", 0.5, 0.0, 0.252], ["Si", 0.75, 0.25, 0.252], ["Si", 0.5, 0.5, 0.252], ["Si", 0.75, 0.75, 0.252], ["Si", 0.125, 0.375, 0.21], ["Si", 0.375, 0.125, 0.21], ["Si", 0.125, 0.875, 0.21], ["Si", 0.375, 0.625, 0.21], ["Si", 0.625, 0.375, 0.21], ["Si", 0.875, 0.125, 0.21], ["Si", 0.625, 0.875, 0.21], ["Si", 0.875, 0.625, 0.21], ["Si", 0.0, 0.25, 0.168], ["Si", 0.25, 0.0, 0.168], ["Si", 0.0, 0.75, 0.168], ["Si", 0.25, 0.5, 0.168], ["Si", 0.5, 0.25, 0.168], ["Si", 0.75, 0.0, 0.168], ["Si", 0.5, 0.75, 0.168], ["Si", 0.75, 0.5, 0.168], ["Si", 0.125, 0.125, 0.126], ["Si", 0.375, 0.375, 0.126], ["Si", 0.125, 0.625, 0.126], ["Si", 0.375, 0.875, 0.126], ["Si", 0.625, 0.125, 0.126], ["Si", 0.875, 0.375, 0.126], ["Si", 0.625, 0.625, 0.126], ["Si", 0.875, 0.875, 0.126], ["Si", 0.0017, 0.9989, 0.0834], ["Si", 0.2483, 0.2543, 0.0825], ["Si", 0.9997, 0.5005, 0.0836], ["Si", 0.2562, 0.7468, 0.0822], ["Si", 0.4998, 0.0007, 0.0845], ["Si", 0.7488, 0.2517, 0.0826], ["Si", 0.5014, 0.4984, 0.0811], ["Si", 0.7522, 0.7468, 0.0829], ["Si", 0.1325, 0.3894, 0.0398], ["Si", 0.3762, 0.1282, 0.042], ["Si", 0.1289, 0.8759, 0.0415], ["Si", 0.3824, 0.6242, 0.0361], ["Si", 0.6297, 0.3786, 0.0382], ["Si", 0.8783, 0.1239, 0.0415], ["Si", 0.6306, 0.8794, 0.0431], ["Si", 0.8708, 0.6158, 0.0399], ["Si", 0.9961, 0.265, 0.0036], ["Si", 0.2816, 0.977, 0.9993], ["Si", 0.0116, 0.7378, 0.0019], ["Si", 0.2264, 0.5389, 0.9905], ["Si", 0.5143, 0.2334, 0.9981], ["Si", 0.727, 0.0267, 0.9991], ["Si", 0.4992, 0.774, 0.9976], ["Si", 0.8045, 0.4743, 0.9817], ["Sc", 0.0241, 0.6898, 0.81], ["Sc", 0.3628, 0.7908, 0.6378], ["Ge", 0.1945, 0.0852, 0.8389], ["O", 0.0371, 0.7531, 0.7463], ["Sc", 0.0416, 0.5713, 0.7132], ["O", 0.2766, 0.3354, 0.4549], ["O", 0.5499, 0.6743, 0.8142], ["O", 0.2091, 0.6861, 0.8263], ["O", 0.3681, 0.5924, 0.7574], ["O", 0.3968, 0.8609, 0.7829], ["O", 0.2915, 0.4794, 0.8547], ["O", 0.8159, 0.6174, 0.5228], ["Sc", 0.8454, 0.8526, 0.7443], ["Ge", 0.2663, 0.1476, 0.6283], ["Ge", 0.2083, 0.2945, 0.7213], ["Ge", 0.5149, 0.566, 0.7764], ["Sc", 0.2094, 0.6034, 0.8921], ["O", 0.1345, 0.1341, 0.4311], ["O", 0.8553, 0.5185, 0.6043], ["O", 0.079, 0.2062, 0.9651], ["Sc", 0.371, 0.922, 0.7308], ["O", 0.1902, 0.1914, 0.8839], ["Sc", 0.479, 0.6481, 0.5463], ["O", 0.9571, 0.2803, 0.8279], ["Sc", 0.6914, 0.8178, 0.8225], ["O", 0.3831, 0.8697, 0.9929], ["O", 0.9113, 0.0282, 0.7335], ["O", 0.8742, 0.7667, 0.6091], ["Ge", 0.2125, 0.7108, 0.5561], ["O", 0.072, 0.2091, 0.743], ["O", 0.1217, 0.6477, 0.984], ["O", 0.676, 0.9294, 0.6151], ["O", 0.5651, 0.7656, 0.9535], ["O", 0.4705, 0.6656, 0.6083], ["Ge", 0.0587, 0.238, 0.913], ["Sc", 0.822, 0.6317, 0.6516], ["O", 0.949, 0.156, 0.5156], ["O", 0.5546, 0.0142, 0.4642], ["O", 0.7386, 0.222, 0.4662], ["O", 0.5907, 0.7751, 0.5207], ["O", 0.6999, 0.1298, 0.5439], ["O", 0.0002, 0.951, 0.4643], ["O", 0.2582, 0.5047, 0.9436], ["Sc", 0.9053, 0.9159, 0.9193], ["O", 0.0388, 0.7074, 0.6696], ["O", 0.1728, 0.9592, 0.7368], ["O", 0.7948, 0.5102, 0.8723], ["O", 0.273, 0.7889, 0.6927], ["O", 0.7597, 0.8004, 0.6886], ["Sc", 0.5996, 0.9961, 0.5238], ["O", 0.3028, 0.7604, 0.9034], ["O", 0.48, 0.4179, 0.8026], ["O", 0.6946, 0.2866, 0.8757], ["O", 0.3455, 0.807, 0.5461], ["Ge", 0.0638, 0.0653, 0.7146], ["Sc", 0.9728, 0.341, 0.7718], ["O", 0.2388, 0.3427, 0.7752], ["O", 0.588, 0.1723, 0.8], ["O", 0.0445, 0.0401, 0.8258], ["O", 0.0793, 0.7963, 0.5494], ["O", 0.186, 0.1581, 0.683], ["O", 0.6864, 0.4418, 0.9513], ["O", 0.5317, 0.4926, 0.8872], ["O", 0.7834, 0.7916, 0.4596], ["O", 0.1972, 0.0294, 0.5307], ["Sc", 0.7178, 0.1202, 0.7467], ["O", 0.2849, 0.1147, 0.798], ["O", 0.9584, 0.9841, 0.5894], ["O", 0.2402, 0.6888, 0.4573], ["O", 0.7047, 0.9302, 0.7712], ["O", 0.8552, 0.7542, 0.7996], ["Sc", 0.0219, 0.9933, 0.5254], ["Sc", 0.719, 0.4233, 0.7114], ["O", 0.8828, 0.38, 0.4286], ["O", 0.7582, 0.9804, 0.9528], ["O", 0.0264, 0.6238, 0.8755], ["Ge", 0.9316, 0.5207, 0.9004], ["O", 0.7776, 0.8465, 0.8823], ["Sc", 0.2549, 0.5129, 0.4771], ["O", 0.6104, 0.5222, 0.5661], ["O", 0.4413, 0.2498, 0.9545], ["O", 0.4543, 0.036, 0.5537], ["O", 0.4949, 0.8668, 0.6775], ["Ge", 0.9224, 0.1353, 0.8441], ["O", 0.2972, 0.9832, 0.8668], ["O", 0.2761, 0.9529, 0.613], ["O", 0.8167, 0.2928, 0.7485], ["O", 0.2847, 0.5783, 0.5363], ["O", 0.448, 0.5234, 0.468], ["O", 0.0755, 0.5058, 0.4597], ["O", 0.2678, 0.0122, 0.948], ["Ge", 0.6499, 0.9087, 0.6704], ["O", 0.4268, 0.252, 0.8586], ["O", 0.5604, 0.0767, 0.8924], ["Ge", 0.7735, 0.5017, 0.5598], ["Sc", 0.6236, 0.8913, 0.9121], ["O", 0.0313, 0.3916, 0.9027], ["Ge", 0.1186, 0.824, 0.7044], ["O", 0.0753, 0.8991, 0.8973], ["Ge", 0.3145, 0.9684, 0.5586], ["O", 0.8858, 0.3472, 0.9829], ["O", 0.6136, 0.2702, 0.7077], ["Ge", 0.8179, 0.9077, 0.5912], ["O", 0.9472, 0.815, 0.9664], ["Ge", 0.7479, 0.7544, 0.511], ["Ge", 0.5291, 0.5017, 0.626], ["O", 0.3795, 0.8746, 0.4301], ["Sc", 0.3955, 0.7833, 0.8338], ["O", 0.0517, 0.9431, 0.6717], ["Ge", 0.4846, 0.1871, 0.6935], ["O", 0.6403, 0.5386, 0.747], ["O", 0.8765, 0.5234, 0.7005], ["O", 0.6611, 0.5361, 0.6582], ["O", 0.7933, 0.8946, 0.5357], ["O", 0.7764, 0.0756, 0.8369], ["Sc", 0.2419, 0.5185, 0.7926], ["O", 0.2083, 0.7088, 0.6105], ["O", 0.8081, 0.3726, 0.5313], ["Sc", 0.0525, 0.8253, 0.6163], ["O", 0.4279, 0.1441, 0.646], ["O", 0.9422, 0.1311, 0.899], ["O", 0.8895, 0.562, 0.9506], ["Sc", 0.4119, 0.2303, 0.7805], ["Ge", 0.6344, 0.1557, 0.8512], ["Ge", 0.676, 0.4307, 0.8977], ["O", 0.5429, 0.8589, 0.8597], ["O", 0.1357, 0.4234, 0.7014], ["O", 0.0486, 0.5258, 0.7791], ["Ge", 0.2268, 0.899, 0.9086], ["O", 0.4563, 0.0877, 0.7357], ["O", 0.6333, 0.6267, 0.4293], ["O", 0.6694, 0.0536, 0.6912], ["Sc", 0.3923, 0.1466, 0.9085], ["Ge", 0.4346, 0.4103, 0.8552], ["O", 0.6196, 0.1285, 0.9901], ["O", 0.3741, 0.2967, 0.7159], ["Ge", 0.8051, 0.2184, 0.5176]]}, "structure_after_r2scan": {"lattice_angstrom": [[10.88, 0.0, 0.0], [0.0, 10.88, 0.0], [0.0, 0.0, 32.374]], "sites_fractional": [["Si", 0.0346, 0.0247, 0.4249], ["Si", 0.2299, 0.2468, 0.4206], ["Si", 0.991, 0.4747, 0.4216], ["Si", 0.2743, 0.7691, 0.4201], ["Si", 0.4822, 0.9783, 0.4243], ["Si", 0.7766, 0.2724, 0.4223], ["Si", 0.5125, 0.5384, 0.4282], ["Si", 0.7314, 0.7338, 0.4175], ["Si", 0.1225, 0.3739, 0.3739], ["Si", 0.3777, 0.1286, 0.3817], ["Si", 0.1293, 0.8791, 0.3788], ["Si", 0.3789, 0.6272, 0.3765], ["Si", 0.6196, 0.3799, 0.3841], ["Si", 0.8802, 0.1231, 0.3804], ["Si", 0.6232, 0.8791, 0.3777], ["Si", 0.8821, 0.6243, 0.38], ["Si", 0.9972, 0.2466, 0.3354], ["Si", 0.2544, 0.0041, 0.3374], ["Si", 0.0023, 0.7522, 0.3375], ["Si", 0.2516, 0.5014, 0.3359], ["Si", 0.5016, 0.2527, 0.3388], ["Si", 0.7526, 0.0022, 0.3372], ["Si", 0.5025, 0.7522, 0.3355], ["Si", 0.7492, 0.5002, 0.3388], ["Si", 0.125, 0.125, 0.294], ["Si", 0.375, 0.375, 0.294], ["Si", 0.125, 0.625, 0.294], ["Si", 0.375, 0.875, 0.294], ["Si", 0.625, 0.125, 0.294], ["Si", 0.875, 0.375, 0.294], ["Si", 0.625, 0.625, 0.294], ["Si", 0.875, 0.875, 0.294], ["Si", 0.0, 0.0, 0.252], ["Si", 0.25, 0.25, 0.252], ["Si", 0.0, 0.5, 0.252], ["Si", 0.25, 0.75, 0.252], ["Si", 0.5, 0.0, 0.252], ["Si", 0.75, 0.25, 0.252], ["Si", 0.5, 0.5, 0.252], ["Si", 0.75, 0.75, 0.252], ["Si", 0.125, 0.375, 0.21], ["Si", 0.375, 0.125, 0.21], ["Si", 0.125, 0.875, 0.21], ["Si", 0.375, 0.625, 0.21], ["Si", 0.625, 0.375, 0.21], ["Si", 0.875, 0.125, 0.21], ["Si", 0.625, 0.875, 0.21], ["Si", 0.875, 0.625, 0.21], ["Si", 0.0, 0.25, 0.168], ["Si", 0.25, 0.0, 0.168], ["Si", 0.0, 0.75, 0.168], ["Si", 0.25, 0.5, 0.168], ["Si", 0.5, 0.25, 0.168], ["Si", 0.75, 0.0, 0.168], ["Si", 0.5, 0.75, 0.168], ["Si", 0.75, 0.5, 0.168], ["Si", 0.125, 0.125, 0.126], ["Si", 0.375, 0.375, 0.126], ["Si", 0.125, 0.625, 0.126], ["Si", 0.375, 0.875, 0.126], ["Si", 0.625, 0.125, 0.126], ["Si", 0.875, 0.375, 0.126], ["Si", 0.625, 0.625, 0.126], ["Si", 0.875, 0.875, 0.126], ["Si", 0.9992, 0.0014, 0.083], ["Si", 0.2487, 0.2535, 0.0838], ["Si", 0.9993, 0.4991, 0.0845], ["Si", 0.2544, 0.7467, 0.0836], ["Si", 0.5008, 0.9987, 0.0849], ["Si", 0.7556, 0.2468, 0.0814], ["Si", 0.4963, 0.5043, 0.082], ["Si", 0.7487, 0.7479, 0.0835], ["Si", 0.1342, 0.3878, 0.042], ["Si", 0.3694, 0.1213, 0.0441], ["Si", 0.125, 0.8721, 0.0438], ["Si", 0.374, 0.6245, 0.0369], ["Si", 0.6036, 0.3566, 0.0447], ["Si", 0.8785, 0.119, 0.0363], ["Si", 0.6271, 0.8755, 0.0427], ["Si", 0.864, 0.6123, 0.0424], ["Si", 0.9996, 0.2726, 0.0036], ["Si", 0.2728, 0.9724, 0.0015], ["Si", 0.0073, 0.7335, 0.006], ["Si", 0.2216, 0.5337, 0.9928], ["Si", 0.506, 0.2181, 0.9985], ["Si", 0.7208, 0.0153, 0.9967], ["Si", 0.4892, 0.771, 0.9999], ["Si", 0.8141, 0.4906, 0.9821], ["Sc", 0.0108, 0.6889, 0.81], ["Sc", 0.3578, 0.7873, 0.6355], ["Ge", 0.1868, 0.0952, 0.8408], ["O", 0.0353, 0.754, 0.7483], ["Sc", 0.0298, 0.5729, 0.7164], ["O", 0.2775, 0.3393, 0.4549], ["O", 0.5661, 0.6523, 0.809], ["O", 0.1964, 0.6799, 0.8267], ["O", 0.3651, 0.5884, 0.7715], ["O", 0.4101, 0.8547, 0.7724], ["O", 0.2952, 0.4881, 0.8553], ["O", 0.812, 0.6248, 0.5221], ["Sc", 0.8383, 0.848, 0.745], ["Ge", 0.2445, 0.1333, 0.6352], ["Ge", 0.1977, 0.293, 0.7338], ["Ge", 0.5166, 0.5356, 0.7768], ["Sc", 0.1913, 0.5991, 0.8934], ["O", 0.1314, 0.1382, 0.4327], ["O", 0.8507, 0.5137, 0.6013], ["O", 0.091, 0.2372, 0.9645], ["Sc", 0.3764, 0.9344, 0.7237], ["O", 0.1896, 0.2101, 0.8836], ["Sc", 0.4692, 0.6477, 0.5405], ["O", 0.8793, 0.2731, 0.8216], ["Sc", 0.6772, 0.798, 0.8227], ["O", 0.3856, 0.879, 0.9923], ["O", 0.9114, 0.0215, 0.7409], ["O", 0.8739, 0.7658, 0.6108], ["Ge", 0.2023, 0.7115, 0.556], ["O", 0.0536, 0.2185, 0.7513], ["O", 0.1108, 0.6358, 0.9899], ["O", 0.6748, 0.9246, 0.6157], ["O", 0.5472, 0.7409, 0.9558], ["O", 0.461, 0.6661, 0.604], ["Ge", 0.0666, 0.2708, 0.9127], ["Sc", 0.8219, 0.6244, 0.6498], ["O", 0.9388, 0.1579, 0.5188], ["O", 0.5427, 0.0168, 0.4669], ["O", 0.7342, 0.2141, 0.4652], ["O", 0.5838, 0.7805, 0.52], ["O", 0.6878, 0.1352, 0.5445], ["O", 0.9967, 0.9554, 0.4656], ["O", 0.251, 0.5032, 0.9454], ["Sc", 0.8724, 0.8717, 0.9191], ["O", 0.0373, 0.7069, 0.6724], ["O", 0.1731, 0.9638, 0.7384], ["O", 0.7808, 0.4804, 0.8761], ["O", 0.2702, 0.7971, 0.6916], ["O", 0.7558, 0.7847, 0.6898], ["Sc", 0.5891, 0.9985, 0.526], ["O", 0.2362, 0.7615, 0.9161], ["O", 0.4962, 0.3989, 0.808], ["O", 0.6728, 0.2572, 0.896], ["O", 0.3343, 0.8091, 0.5464], ["Ge", 0.0552, 0.0683, 0.7202], ["Sc", 0.9182, 0.341, 0.7683], ["O", 0.2443, 0.327, 0.7881], ["O", 0.5953, 0.1544, 0.8118], ["O", 0.0337, 0.0674, 0.8287], ["O", 0.0719, 0.8014, 0.5509], ["O", 0.1589, 0.1725, 0.6894], ["O", 0.6845, 0.4461, 0.9602], ["O", 0.5246, 0.4768, 0.8941], ["O", 0.7794, 0.7996, 0.4595], ["O", 0.1905, 0.0378, 0.5311], ["Sc", 0.6992, 0.0968, 0.7514], ["O", 0.2899, 0.0958, 0.8015], ["O", 0.9544, 0.9846, 0.5911], ["O", 0.2325, 0.691, 0.4586], ["O", 0.7021, 0.9247, 0.7761], ["O", 0.842, 0.7436, 0.7982], ["Sc", 0.0151, 0.9965, 0.5265], ["Sc", 0.7023, 0.4059, 0.6986], ["O", 0.8797, 0.3779, 0.4299], ["O", 0.7374, 0.9564, 0.9512], ["O", 0.0003, 0.6482, 0.8751], ["Ge", 0.9177, 0.5304, 0.8974], ["O", 0.7415, 0.8015, 0.8833], ["Sc", 0.246, 0.5137, 0.4774], ["O", 0.6055, 0.5293, 0.5627], ["O", 0.4305, 0.2407, 0.9566], ["O", 0.4468, 0.0313, 0.5597], ["O", 0.4953, 0.8592, 0.6756], ["Ge", 0.9056, 0.1446, 0.8506], ["O", 0.2679, 0.9886, 0.8736], ["O", 0.2539, 0.9489, 0.613], ["O", 0.7769, 0.2763, 0.74], ["O", 0.2729, 0.5788, 0.5362], ["O", 0.4466, 0.5369, 0.4728], ["O", 0.0677, 0.5055, 0.4617], ["O", 0.2394, 0.013, 0.9528], ["Ge", 0.6517, 0.897, 0.6702], ["O", 0.4179, 0.2456, 0.8624], ["O", 0.5344, 0.0477, 0.8964], ["Ge", 0.7675, 0.5044, 0.5566], ["Sc", 0.5848, 0.8572, 0.9096], ["O", 0.0474, 0.4275, 0.8987], ["Ge", 0.1166, 0.8277, 0.7063], ["O", 0.0323, 0.9361, 0.9004], ["Ge", 0.3031, 0.9696, 0.559], ["O", 0.8939, 0.3643, 0.9848], ["O", 0.5845, 0.2814, 0.6791], ["Ge", 0.8163, 0.9045, 0.5915], ["O", 0.9439, 0.8108, 0.9703], ["Ge", 0.741, 0.7603, 0.5101], ["Ge", 0.5235, 0.5041, 0.6197], ["O", 0.3756, 0.8743, 0.4315], ["Sc", 0.3875, 0.7462, 0.8164], ["O", 0.0442, 0.9464, 0.6752], ["Ge", 0.4682, 0.1938, 0.6961], ["O", 0.6106, 0.499, 0.7379], ["O", 0.8737, 0.505, 0.6996], ["O", 0.6564, 0.5424, 0.6524], ["O", 0.7879, 0.8971, 0.5366], ["O", 0.777, 0.0496, 0.8593], ["Sc", 0.2163, 0.5058, 0.7931], ["O", 0.2004, 0.7063, 0.6106], ["O", 0.794, 0.377, 0.5264], ["Sc", 0.052, 0.8303, 0.6185], ["O", 0.3844, 0.0927, 0.665], ["O", 0.9336, 0.1911, 0.9018], ["O", 0.882, 0.5763, 0.9476], ["Sc", 0.4202, 0.2153, 0.7901], ["Ge", 0.6325, 0.1333, 0.8633], ["Ge", 0.6652, 0.4119, 0.907], ["O", 0.5077, 0.8235, 0.8569], ["O", 0.1581, 0.4442, 0.7206], ["O", 0.0198, 0.5211, 0.7831], ["Ge", 0.1821, 0.9081, 0.9124], ["O", 0.4967, 0.1016, 0.7411], ["O", 0.6302, 0.6311, 0.4316], ["O", 0.6872, 0.0319, 0.6951], ["Sc", 0.3742, 0.1368, 0.9104], ["Ge", 0.4292, 0.4047, 0.8584], ["O", 0.6194, 0.1248, 0.9903], ["O", 0.3628, 0.2849, 0.7255], ["Ge", 0.7945, 0.2193, 0.5172]]}, "definitions": "The barrier for holes is the channel's valence edge less the insulator's, and that for electrons is the insulator's conduction edge less the channel's. By our own rule, the glass's valence edge passes over one filled level for every 20 anions, which in oxides usually puts it 0.2 to 0.7 eV under the highest, and with nitrogen can put it further. Its conduction edge passes over up to as many empty levels that are spread over fewer than ten atoms.", "run_times": ["r²SCAN and HSE06 on the channel's crystal in our DFT code (8 atoms): 26 s on 16 vCPUs (Intel Xeon).", "melt, quench and vibrations of the glass with PET-MAD, 6 runs (110 atoms): 2,510 to 2,590 s each on 4 vCPUs (AMD EPYC).", "r²SCAN relaxation of the glass in our DFT code, 6 runs (110 atoms): 174 to 908 s each on 16 vCPUs (AMD EPYC, Intel Xeon).", "levels of the glass in our DFT code, once with HSE06 and twice with dielectric-dependent PBE0, 6 runs (110 atoms): 329 to 1,428 s each on 16 vCPUs (AMD EPYC).", "melt and quench of the insulator on the channel with PET-MAD, 10 runs (225 atoms): 663 to 1,598 s each on 16 vCPUs (AMD EPYC, Intel Xeon).", "r²SCAN relaxation of the stack in our DFT code, 10 runs (225 atoms): 135 to 292 s each on 16 vCPUs (AMD EPYC, Intel Xeon)."]}